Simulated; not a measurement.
{"series": "Ions by the loss of NHMe from SbH₃₋ₙ(NHMe)ₙ, in the gas", "what_changes": "the number of H ligands that NHMe replaces, n", "about": "These values are gathered from the members' own records, and the series may have further members that aren't given here. A pair of members is compared in the methods that have both. The methods disagree on it if two put it in opposite orders, each by more than any stated margin, and it's otherwise too close to tell if one is within that margin. Signs are counted likewise. A percentage is null where the mean size is within the margin. Agreement between methods doesn't show that they're right.", "quantities": [{"quantity": "the threshold at 0 K of dissociative attachment, with the electron on what is lost, in eV", "methods_and_checks": ["A threshold is the least energy that an electron has to bring for the parts at rest, with no barrier or resonance calculated, and a negative one means that the step gives out energy. Single points in PySCF, in a triple-zeta basis with diffuse functions (quadruple zeta for CCSD(T)), on ωB97X-D3(BJ) structures, with a shared spin–orbit shift and, unless the value is vertical, zero-point energy. A member may never have been made. Each ion has the lowest form that any start reached. Other isomers weren't searched for, and may lie lower. Thresholds of attachment aren't checked against measurements."], "members": [{"member": "e⁻ + SbH2(NHMe) → SbH2 + NHMe⁻", "ωB97M-V": 1.89, "PBE0-D3(BJ)": 1.94, "r²SCAN-D4": 1.83, "B2GP-PLYP-D3(BJ)": 1.94, "CCSD(T)": 1.89}, {"member": "e⁻ + SbH(NHMe)2 → SbH(NHMe) + NHMe⁻", "ωB97M-V": 2.04, "PBE0-D3(BJ)": 2.05, "r²SCAN-D4": 1.94, "B2GP-PLYP-D3(BJ)": 2.08, "CCSD(T)": 2.07}, {"member": "e⁻ + Sb(NHMe)3 → Sb(NHMe)2 + NHMe⁻", "ωB97M-V": 2.21, "PBE0-D3(BJ)": 2.23, "r²SCAN-D4": 2.13, "B2GP-PLYP-D3(BJ)": 2.25, "CCSD(T)": 2.24}], "agreement": {"margin": 0.05, "all methods": {"on_each_member's_sign": {"agree": 3, "disagree": 0}, "on_each_pair's_order": {"agree": 3, "disagree": 0}}, "PBE0-D3(BJ) against ωB97M-V": {"on_each_member's_sign": {"agree": 3, "disagree": 0}, "on_each_pair's_order": {"agree": 3, "disagree": 0}, "mean_difference": 0.0267, "mean_absolute_difference_as_percent_of_the_mean_size": 1.3, "mean_absolute_difference_in_changes_between_members_as_percent_of_their_mean_size": 12.5}, "r²SCAN-D4 against ωB97M-V": {"on_each_member's_sign": {"agree": 3, "disagree": 0}, "on_each_pair's_order": {"agree": 3, "disagree": 0}, "mean_difference": -0.08, "mean_absolute_difference_as_percent_of_the_mean_size": 3.9, "mean_absolute_difference_in_changes_between_members_as_percent_of_their_mean_size": 12.5}, "B2GP-PLYP-D3(BJ) against ωB97M-V": {"on_each_member's_sign": {"agree": 3, "disagree": 0}, "on_each_pair's_order": {"agree": 3, "disagree": 0}, "mean_difference": 0.0433, "mean_absolute_difference_as_percent_of_the_mean_size": 2.1, "mean_absolute_difference_in_changes_between_members_as_percent_of_their_mean_size": 3.1}, "CCSD(T) against ωB97M-V": {"on_each_member's_sign": {"agree": 3, "disagree": 0}, "on_each_pair's_order": {"agree": 3, "disagree": 0}, "mean_difference": 0.02, "mean_absolute_difference_as_percent_of_the_mean_size": 1.0, "mean_absolute_difference_in_changes_between_members_as_percent_of_their_mean_size": 9.4}}}, {"quantity": "the threshold at 0 K of dissociative ionisation, in eV", "methods_and_checks": ["A threshold is the least energy that an electron has to bring for the parts at rest, with no barrier or resonance calculated, and a negative one means that the step gives out energy. Single points in PySCF, in a triple-zeta basis with diffuse functions (quadruple zeta for CCSD(T)), on ωB97X-D3(BJ) structures, with a shared spin–orbit shift and, unless the value is vertical, zero-point energy. A member may never have been made. Each ion has the lowest form that any start reached. Other isomers weren't searched for, and may lie lower. The check that follows covers only the members that are marked as within it. On 16 measured thresholds of dissociative ionisation (of halomethanes, three hydrides and three carbonyls), ωB97M-V is off by a mean of 0.25 eV (2.1%), which passes the limit of 3% that was set beforehand, as do its trends."], "members": [{"member": "e⁻ + SbH2(NHMe) → SbH2⁺ + NHMe + 2 e⁻", "ωB97M-V": 10.91, "PBE0-D3(BJ)": 10.94, "r²SCAN-D4": 10.95, "B2GP-PLYP-D3(BJ)": 10.91, "CCSD(T)": 10.92}, {"member": "e⁻ + SbH(NHMe)2 → SbH(NHMe)⁺ + NHMe + 2 e⁻", "ωB97M-V": 9.4, "PBE0-D3(BJ)": 9.3, "r²SCAN-D4": 9.18, "B2GP-PLYP-D3(BJ)": 9.29, "CCSD(T)": 9.37}], "agreement": {"margin": 0.05, "all methods": {"on_each_member's_sign": {"agree": 2, "disagree": 0}, "on_each_pair's_order": {"agree": 1, "disagree": 0}}, "PBE0-D3(BJ) against ωB97M-V": {"on_each_member's_sign": {"agree": 2, "disagree": 0}, "on_each_pair's_order": {"agree": 1, "disagree": 0}, "mean_difference": -0.035, "mean_absolute_difference_as_percent_of_the_mean_size": 0.6, "mean_absolute_difference_in_changes_between_members_as_percent_of_their_mean_size": 8.6}, "r²SCAN-D4 against ωB97M-V": {"on_each_member's_sign": {"agree": 2, "disagree": 0}, "on_each_pair's_order": {"agree": 1, "disagree": 0}, "mean_difference": -0.09, "mean_absolute_difference_as_percent_of_the_mean_size": 1.3, "mean_absolute_difference_in_changes_between_members_as_percent_of_their_mean_size": 17.2}, "B2GP-PLYP-D3(BJ) against ωB97M-V": {"on_each_member's_sign": {"agree": 2, "disagree": 0}, "on_each_pair's_order": {"agree": 1, "disagree": 0}, "mean_difference": -0.055, "mean_absolute_difference_as_percent_of_the_mean_size": 0.5, "mean_absolute_difference_in_changes_between_members_as_percent_of_their_mean_size": 7.3}, "CCSD(T) against ωB97M-V": {"on_each_member's_sign": {"agree": 2, "disagree": 0}, "on_each_pair's_order": {"agree": 1, "disagree": 0}, "mean_difference": -0.01, "mean_absolute_difference_as_percent_of_the_mean_size": 0.2, "mean_absolute_difference_in_changes_between_members_as_percent_of_their_mean_size": 2.6}}}, {"quantity": "the threshold at 0 K of dissociative attachment, with the electron on what remains, in eV", "methods_and_checks": ["A threshold is the least energy that an electron has to bring for the parts at rest, with no barrier or resonance calculated, and a negative one means that the step gives out energy. Single points in PySCF, in a triple-zeta basis with diffuse functions (quadruple zeta for CCSD(T)), on ωB97X-D3(BJ) structures, with a shared spin–orbit shift and, unless the value is vertical, zero-point energy. A member may never have been made. Each ion has the lowest form that any start reached. Other isomers weren't searched for, and may lie lower. Thresholds of attachment aren't checked against measurements."], "members": [{"member": "e⁻ + SbH2(NHMe) → SbH2⁻ + NHMe", "ωB97M-V": 0.96, "PBE0-D3(BJ)": 0.91, "r²SCAN-D4": 0.8, "B2GP-PLYP-D3(BJ)": 1.05, "CCSD(T)": 1.0}, {"member": "e⁻ + SbH(NHMe)2 → SbH(NHMe)⁻ + NHMe", "ωB97M-V": 1.33, "PBE0-D3(BJ)": 1.29, "r²SCAN-D4": 1.19, "B2GP-PLYP-D3(BJ)": 1.41, "CCSD(T)": 1.37}], "agreement": {"margin": 0.05, "all methods": {"on_each_member's_sign": {"agree": 2, "disagree": 0}, "on_each_pair's_order": {"agree": 1, "disagree": 0}}, "PBE0-D3(BJ) against ωB97M-V": {"on_each_member's_sign": {"agree": 2, "disagree": 0}, "on_each_pair's_order": {"agree": 1, "disagree": 0}, "mean_difference": -0.045, "mean_absolute_difference_as_percent_of_the_mean_size": 3.9, "mean_absolute_difference_in_changes_between_members_as_percent_of_their_mean_size": 2.7}, "r²SCAN-D4 against ωB97M-V": {"on_each_member's_sign": {"agree": 2, "disagree": 0}, "on_each_pair's_order": {"agree": 1, "disagree": 0}, "mean_difference": -0.15, "mean_absolute_difference_as_percent_of_the_mean_size": 13.1, "mean_absolute_difference_in_changes_between_members_as_percent_of_their_mean_size": 5.4}, "B2GP-PLYP-D3(BJ) against ωB97M-V": {"on_each_member's_sign": {"agree": 2, "disagree": 0}, "on_each_pair's_order": {"agree": 1, "disagree": 0}, "mean_difference": 0.085, "mean_absolute_difference_as_percent_of_the_mean_size": 7.4, "mean_absolute_difference_in_changes_between_members_as_percent_of_their_mean_size": 2.7}, "CCSD(T) against ωB97M-V": {"on_each_member's_sign": {"agree": 2, "disagree": 0}, "on_each_pair's_order": {"agree": 1, "disagree": 0}, "mean_difference": 0.04, "mean_absolute_difference_as_percent_of_the_mean_size": 3.5, "mean_absolute_difference_in_changes_between_members_as_percent_of_their_mean_size": 0.0}}}]}